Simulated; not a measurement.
{"formula": "Ba2PdGa3", "space_group": "Fmmm", "property": "orbital make-up of the electronic states", "method": {"name": "r²SCAN, with Löwdin's projections of the states", "program": "our DFT code", "known_error": "In our tests on 61 crystals, our DFT code and VASP agreed within 0.05 eV on a centre and 1 point on a share nine times in ten, but another choice of orbitals often changes a share by 10 to 60% of itself, and typically moves a centre by 0.1 eV, or by 0.3 for an early metal's d and 0.7 for a metal's p."}, "notes": ["Our DFT code projects the states on free atoms' orbitals, made orthogonal by Löwdin's method, and our own script averages over energy, so counts and shares are approximate.", "A shell's centre is the mean energy of the middle 80% of its filled states, over all its element's atoms, and its marks are the means around their 10% and 90% points. Its count includes its share of the bonds, so a formally empty shell has one too.", "Energies are from the Fermi level, and states are counted down to −12 eV, or −17 for Ba 5p, Ga 4s and Ga 4p. A shell may have gaps between its marks, so its centre is a mean and needn't be a level. Weight in a distant band can pull a mark far out, and the centre too.", "Densities of states are of both spins, and are converged to about 5%, except beside narrow peaks and in dips. Those at the Fermi level are averaged over about 0.1 eV, so beside a steep edge they take in its tail.", "The rest of the states lies in shells that aren't named, such as most elements' outer s, or in no orbital, as between the atoms. Most metals' empty p shells aren't projected on, so their neighbours' counts and shares take in part of that weight.", "The empty d shell of Ba is projected on for the shares, and not for the counts.", "The d shell of Ba is wide enough to take in part of the neighbours' states, so its weight at the Fermi level can be too high.", "These states are calculated without spin–orbit coupling, which would split Ba 5p."], "structure": {"cell": {"a": 8.884, "b": 10.007, "c": 15.184}, "sites": [["Ba", "8f", 0.25, 0.25, 0.25], ["Ba", "8h", 0, 0.2309, 0], ["Pd", "8i", 0, 0, 0.1654], ["Ga", "8i", 0, 0, 0.3333], ["Ga", "16n", 0.2442, 0, 0.4161]], "relaxed_in": "r²SCAN", "starting_structure": "a calculated one from the Alexandria database"}, "values": {"filled_shells": {"Ba 5p": {"electrons_per_atom": 6.0, "centre_eV": -13.76, "lower_mark_eV": -14.0, "upper_mark_eV": -13.3}, "Pd 4d": {"electrons_per_atom": 9.5, "centre_eV": -2.84, "lower_mark_eV": -3.6, "upper_mark_eV": -2.1}, "Ga 4s": {"electrons_per_atom": 1.3, "centre_eV": -6.18, "lower_mark_eV": -8.1, "upper_mark_eV": -2.3}, "Ga 4p": {"electrons_per_atom": 2.5, "centre_eV": -2.08, "lower_mark_eV": -7.2, "upper_mark_eV": -0.3}}, "states_at_the_fermi_level_per_eV_per_atom": 0.57, "mean_states_per_eV_per_atom_in_ranges_from_the_fermi_level": {"−1.5 to 0 eV": 0.59, "−0.3 to 0 eV": 0.5, "0 to 0.3 eV": 0.71, "0 to 1.5 eV": 0.63}, "shares_at_the_fermi_level_percent": {"Ga 4p": 54, "Ba 5d": 30, "Pd 4d": 5, "Ga 4s": 4, "the rest": 6}, "states_at_the_fermi_level_per_eV_per_atom_of_its_element": {"Ba 5d": 0.51, "Pd 4d": 0.17, "Ga 4s": 0.05, "Ga 4p": 0.62}}, "ground_state": {"method": "r²SCAN", "program": "our DFT code", "energy_above_hull_meV_per_atom": 62, "magnetic_order": "none"}, "notes_on_the_results": {"notes": ["Within 1.5 eV of the Fermi level the density of states, per eV and atom and averaged over about 0.1 eV, is highest (0.86) at +0.30 eV. It stays above half of that from −1.08 to +1.48 eV. Within 1.5 eV of the Fermi level it is lowest (0.42) at −1.15 eV."]}, "run_times": {"this_property": ["Our DFT code, r²SCAN single point with density of states, 2 runs (12 atoms, 6×6×6 k-mesh, 11×11×11 k-mesh for the density of states): 38 to 55 s each on 16 vCPUs.", "Of these, the runs added for the analysis of the shells (methods run: r²SCAN) used 10 vCPU-minutes.", "Of these, the runs added for the analysis of the Fermi level (methods run: r²SCAN) used 15 vCPU-minutes.", "A calculation may also rest on runs that weren't added for it."]}}